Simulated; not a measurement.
{"formula": "Lu2Co17", "space_group": "P6_3/mmc", "property": "relaxed structure and formation energy", "method": {"name": "r²SCAN", "program": "dft", "known_error": "On magnetic metals in our tests, it missed measured formation enthalpies by 0.08 eV per atom and volumes by 2% on average. Its competing phases and elements may have used any of our builds. Put on one zero, their energies agreed within 0.13 meV per atom in nine of ten, but about one magnetic run in fifty ended in another state."}, "notes": ["A learned potential took the relaxation's first steps, and DFT finished it. No distortion of lower symmetry was looked for, except any that an order of spins or orbitals brings, so the crystal may be unstable against one.", "The hull is built from a list of measured and predicted phases of these elements, in the same method. Most of those were relaxed by a learned potential and then loosely by DFT, which in a few left the potential's cell as it was.", "In our tests the cohesive energies of 22 transition metals missed by 0.4 eV per atom on average, and a compound carries its elements' errors in proportion.", "The states at the Fermi level are averaged over about 0.1 eV.", "A label such as Lu1 counts that element's sites, in the structure's order.", "The formation energy is relative to hcp Lu (ferromagnetic in r²SCAN, unlike the real metal; the moments lower that metal by about 25 meV per Lu atom) and ferromagnetic fcc Co (lower in r²SCAN than its usual form).", "r²SCAN puts the magnetic metals Cr, Fe and Co too low in energy beside many of their compounds, so one that has been made can seem unstable, most of all where that element is among its competing phases. In our tests, the formation energies of CoSb, Co₂P, Zr₂Co, HfCo₂, FeGe, FeSi and Cr₃Si lay about 0.1 to 0.2 eV per atom above measured ones, but those of Pt's alloys with Cr or Fe (CrPt₃, FePt, FePt₃ and Fe₃Pt) lay about as far below.", "r²SCAN can give a metal moments that are too large, or that the real one lacks, and can choose the wrong order."], "values": {"formation_energy_eV_per_atom": -0.084, "energy_above_hull_meV_per_atom": 0, "cohesive_energy_eV_per_atom": 4.77, "band_gap_eV": 0.0, "states_at_fermi_level_per_eV_per_atom": 0.86, "unenhanced_sommerfeld_coefficient_mJ_per_K2_per_mol_of_atoms": 2.02, "density_g_per_cm3": 9.61, "volume_Å3_per_atom": 12.3, "magnetic_order": "ferromagnetic", "kind_of_order_is_decided_in_this_method": true, "net_moment_μB_per_formula_unit": 28.54, "dimensions_of_bonding": 3, "is_polar": false, "nearest_neighbours_Å": {"Co–Co": 2.28, "Lu–Co": 2.88}, "neighbours": {"Lu1": "18 Co (6 at 2.88, 6 at 3.00 and 6 at 3.19 Å)", "Lu2": "20 Co at 2.88 to 3.10 Å", "Co1": "13 Co at 2.28 to 2.67 Å and 1 Lu at 2.88 Å", "Co2": "10 Co (4 at 2.37, 4 at 2.38 and 2 at 2.52 Å) and 2 Lu at 3.10 Å [icosahedron]", "Co3": "10 Co at 2.37 to 2.67 Å and 2 Lu at 2.88 and 2.93 Å [distorted icosahedron]", "Co4": "9 Co at 2.37 to 2.59 Å and 3 Lu (1 at 3.00, 1 at 3.03 and 1 at 3.19 Å) [distorted icosahedron]"}, "lowest_mixture_of_other_formulas": [{"formula": "Lu6Co23", "space_group": "Fm-3m", "share_of_atoms": 0.509, "formation_energy_eV_per_atom": -0.156, "structure_is_by_analogy": true}, {"formula": "Co", "share_of_atoms": 0.491}], "energy_above_that_mixture_meV_per_atom": -4}, "measured": ["Measured: density 9.41 g/cm³ (Th2Ni17 type).", "Measured: density 9.29 g/cm³ (Th2Ni17 type, X-ray density).", "Measured: saturation moment per atom 1.44 μB (Th2Ni17 type, 4.2 K).", "Measured: saturation moment per atom 1.44 μB.", "Measured: saturation moment per atom 1.45 μB (Th2Ni17 type, 4.2 K)."], "structure": {"cell": {"a": 8.197, "c": 8.032}, "sites": [["Lu", "2b", 0, 0, 0.25], ["Lu", "2c", "1/3", "2/3", 0.25], ["Co", "4f", "1/3", "2/3", 0.6081], ["Co", "6g", 0.5, 0, 0], ["Co", "12j", 0.3704, 0.0406, 0.25], ["Co", "12k", 0.1655, 0.331, 0.0178]], "relaxed_in": "r²SCAN", "before_relaxation": {"source": "a calculated one from the Materials Project", "space_group": "P6_3/mmc", "cell": {"a": 8.231, "c": 8.065}, "sites": [["Lu", "2b", 0, 0, 0.25], ["Lu", "2c", "1/3", "2/3", 0.25], ["Co", "4f", "1/3", "2/3", 0.6066], ["Co", "6g", 0.5, 0, 0], ["Co", "12j", 0.3722, 0.0444, 0.25], ["Co", "12k", 0.1662, 0.3324, 0.0222]]}}, "notes_on_the_results": {"notes": ["Another structure of this formula, one built by analogy with a form of Ho₂Co₁₇, in space group R-3m, lies 1 meV per atom below the crystal, which counts as a tie, and has nearly the same volume.", "The relaxed crystal is itself among the listed phases, one from the Materials Project, and the Materials Project or the COD lists a sample in its space group."]}, "run_times": {"relaxation_and_ground_state": ["The learned potential PET-OMat, first guess at the structure, which DFT may not use (38 atoms): 9 s on 4 vCPUs (AMD EPYC).", "r²SCAN single point (38 atoms, 3×3×3 k-mesh, spin-polarised): 81 s on 4 vCPUs (Intel Xeon).", "r²SCAN single point, 18 runs: from 23 s (38 atoms, 5×5×5 k-mesh, light settings) to 13 min (76 atoms, 90 k-points, spin-polarised, light settings) on 16 vCPUs (Intel Xeon), summing to 41 min.", "r²SCAN relaxation, 3 runs (38 atoms, 5×5×5 k-mesh, spin-polarised): from 56 s (2 steps) to 2.0 min (6 steps) on 16 vCPUs (Intel Xeon), summing to 4.8 min.", "r²SCAN single point with band energies (38 atoms, 6×6×6 k-mesh, bands at 58 k-points, spin-polarised): 2.1 min on 16 vCPUs (Intel Xeon).", "Together these used 13 vCPU-hours."]}}